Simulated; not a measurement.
{"formula": "SrRhPt", "space_group": "Imma", "property": "orbital make-up of the electronic states", "method": {"name": "r²SCAN, with Löwdin's projections of the states", "program": "our DFT code", "known_error": "In our tests on 61 crystals, our DFT code and VASP agreed within 0.05 eV on a centre and 1 point on a share nine times in ten, but another choice of orbitals often changes a share by 10 to 60% of itself, and typically moves a centre by 0.1 eV, or by 0.3 for an early metal's d and 0.7 for a metal's p."}, "notes": ["Our DFT code projects the states on free atoms' orbitals, made orthogonal by Löwdin's method, and our own script averages over energy, so counts and shares are approximate.", "A shell's centre is the mean energy of the middle 80% of its filled states, over all its element's atoms, and its marks are the means around their 10% and 90% points. Its count includes its share of the bonds, so a formally empty shell has one too.", "Energies are from the Fermi level, and states are counted down to −12 eV. A shell may have gaps between its marks, so its centre is a mean and needn't be a level. Weight in a distant band can pull a mark far out, and the centre too.", "Densities of states are of both spins, and are converged to about 5%, except beside narrow peaks and in dips. Those at the Fermi level are averaged over about 0.1 eV, so beside a steep edge they take in its tail.", "The rest of the states lies in shells that aren't named, such as most elements' outer s, or in no orbital, as between the atoms. Most metals' empty p shells aren't projected on, so their neighbours' counts and shares take in part of that weight.", "The empty d shell of Sr is projected on for the shares, and not for the counts.", "The d shell of Sr is wide enough to take in part of the neighbours' states, so its weight at the Fermi level can be too high.", "These states are calculated without spin–orbit coupling, which would split Pt 5d."], "structure": {"cell": {"a": 5.46, "b": 5.47, "c": 7.77}, "sites": [["Sr", "4e", 0, 0.25, 0.6241], ["Rh", "4c", 0.25, 0.25, 0.25], ["Pt", "4a", 0, 0, 0]], "relaxed_in": "r²SCAN", "starting_structure": "a calculated one from the Alexandria database"}, "values": {"filled_shells": {"Rh 4d": {"electrons_per_atom": 8.6, "centre_eV": -1.86, "lower_mark_eV": -4.0, "upper_mark_eV": -0.5}, "Pt 5d": {"electrons_per_atom": 9.1, "centre_eV": -3.16, "lower_mark_eV": -4.6, "upper_mark_eV": -1.2}}, "states_at_the_fermi_level_per_eV_per_atom": 0.5, "mean_states_per_eV_per_atom_in_ranges_from_the_fermi_level": {"−1.5 to 0 eV": 1.27, "−0.3 to 0 eV": 0.67, "0 to 0.3 eV": 0.43, "0 to 1.5 eV": 0.45}, "shares_at_the_fermi_level_percent": {"Rh 4d": 60, "Pt 5d": 25, "Sr 4d": 7, "the rest": 8}, "states_at_the_fermi_level_per_eV_per_atom_of_its_element": {"Sr 4d": 0.11, "Rh 4d": 0.9, "Pt 5d": 0.38}}, "ground_state": {"method": "r²SCAN", "program": "our DFT code", "energy_above_hull_meV_per_atom": 0, "magnetic_order": "none"}, "notes_on_the_results": {"notes": ["Within 1.5 eV of the Fermi level the density of states, per eV and atom and averaged over about 0.1 eV, is highest (1.78) at −0.85 eV. It stays above half of that from −2.48 to −0.43 eV, which reaches beyond those 1.5 eV. Within 1.5 eV of the Fermi level it is lowest (0.21) at +1.45 eV."]}, "run_times": {"this_property": ["Our DFT code, r²SCAN single point with density of states, 2 runs (6 atoms, 9×9×9 k-mesh, 17×17×17 k-mesh for the density of states): 25 to 27 s each on 16 vCPUs (AMD EPYC).", "Of these, the runs added for the analysis of the shells (methods run: r²SCAN) used 7.2 vCPU-minutes.", "Of these, the runs added for the analysis of the Fermi level (methods run: r²SCAN) used 6.7 vCPU-minutes.", "A calculation may also rest on runs that weren't added for it."]}}